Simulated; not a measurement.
{"formula": "BaMnPdAs2", "space_group": "I-4m2", "property": "relaxed structure and formation energy", "method": {"name": "r²SCAN", "program": "dft", "known_error": "On magnetic metals in our tests, it missed measured formation enthalpies by 0.08 eV per atom and volumes by 2% on average. Its competing phases and elements may have used any of our builds. Put on one zero, their energies agreed within 0.13 meV per atom in nine of ten, but about one magnetic run in fifty ended in another state."}, "notes": ["A learned potential took the relaxation's first steps, and DFT finished it. No distortion of lower symmetry was looked for, except any that an order of spins or orbitals brings, so the crystal may be unstable against one.", "The hull is built from a list of measured and predicted phases of these elements, in the same method. Most of those were relaxed by a learned potential and then loosely by DFT, which in a few left the potential's cell as it was.", "In our tests the cohesive energies of 22 transition metals missed by 0.4 eV per atom on average, and a compound carries its elements' errors in proportion.", "The states at the Fermi level are averaged over about 0.1 eV.", "Our list of phases has no other structure of this formula, so none was compared.", "r²SCAN can give a metal moments that are too large, or that the real one lacks, and can choose the wrong order."], "caution": "Some of these results are doubtful; see the notes after them.", "values": {"formation_energy_eV_per_atom": -0.874, "energy_above_hull_meV_per_atom": 48, "cohesive_energy_eV_per_atom": 3.9, "band_gap_eV": 0.0, "states_at_fermi_level_per_eV_per_atom": 0.45, "unenhanced_sommerfeld_coefficient_mJ_per_K2_per_mol_of_atoms": 1.07, "density_g_per_cm3": 6.59, "volume_Å3_per_atom": 22.6, "magnetic_order": "antiferromagnetic", "kind_of_order_is_decided_in_this_method": true, "net_moment_μB_per_formula_unit": 0.0, "dimensions_of_bonding": 3, "is_polar": false, "nearest_neighbours_Å": {"Mn–As": 2.53, "Pd–As": 2.53, "Ba–As": 3.48}, "neighbours": {"Ba": "8 As at 3.48 Å [BaAs₈ cube]", "Mn": "4 As at 2.53 Å and 4 Pd at 3.00 Å [MnAs₄ tetrahedron, angles 107 to 114°]", "Pd": "4 As at 2.53 Å and 4 Mn at 3.00 Å [PdAs₄ tetrahedron, angles 107 to 114°]", "As": "2 Mn at 2.53 Å, 2 Pd at 2.53 Å and 4 Ba at 3.48 Å"}, "shortest_distances_of_other_pairs_Å": {"Ba–Mn": 3.79, "Ba–Pd": 3.79}, "lowest_mixture_of_other_formulas": [{"formula": "BaMn2As2", "space_group": "I4/mmm", "share_of_atoms": 0.5, "formation_energy_eV_per_atom": -0.992, "structure_is_from": "the Materials Project"}, {"formula": "BaPd2As2", "space_group": "I4/mmm", "share_of_atoms": 0.5, "formation_energy_eV_per_atom": -0.852, "structure_is_from": "the Materials Project"}], "energy_above_that_mixture_meV_per_atom": 48}, "structure": {"cell": {"a": 4.244, "c": 12.549}, "sites": [["Ba", "2a", 0, 0, 0], ["Mn", "2c", 0, 0.5, 0.25], ["Pd", "2d", 0, 0.5, 0.75], ["As", "4e", 0, 0, 0.3596]], "relaxed_in": "r²SCAN", "before_relaxation": {"source": "a calculated one from the Alexandria database", "space_group": "I-4m2", "cell": {"a": 4.242, "c": 12.583}, "sites": [["Ba", "2a", 0, 0, 0], ["Mn", "2c", 0, 0.5, 0.25], ["Pd", "2d", 0, 0.5, 0.75], ["As", "4e", 0, 0, 0.3582]]}}, "notes_on_the_results": {"notes": ["Through its 8 As, Ba shares faces with 4 Ba, edges with 4 Ba, 4 Mn and 4 Pd, and corners with 8 Mn and 8 Pd. Through its 4 As, Mn shares edges with 4 Ba and 4 Pd, and corners with 8 Ba and 4 Mn (Mn–As–Mn 114°). Through its 4 As, Pd shares edges with 4 Ba and 4 Mn, and corners with 8 Ba and 4 Pd (Pd–As–Pd 114°).", "The formation energy is relative to bcc Ba, antiferromagnetic δ-Mn (lower in r²SCAN than its usual form), fcc Pd (ferromagnetic in r²SCAN, unlike the real metal; the moments lower that metal by about 10 meV per Pd atom) and black As (not its usual form).", "In its magnetic order, a distortion shifts atoms by up to 0.03 Å, which is averaged out in the structure that is given."]}, "run_times": {"relaxation_and_ground_state": ["The learned potential PET-OMat, first guess at the structure, which DFT may not use (5 atoms): 12 s on 4 vCPUs (Intel Xeon).", "r²SCAN single point, 8 runs (spin-polarised): from 11 s (5 atoms, 100 k-points) to 36 s (5 atoms, 800 k-points) on 4 vCPUs (AMD EPYC), summing to 3.2 min.", "r²SCAN single point, 7 runs (spin-polarised): from 14 s (20 atoms, 98 k-points, light settings) to 95 s (20 atoms, 288 k-points) on 16 vCPUs (AMD EPYC), summing to 4.6 min.", "r²SCAN relaxation, 4 runs (spin-polarised): from 12 s (10 atoms, 243 k-points, 5 steps) to 65 s (20 atoms, 108 k-points, 5 steps) on 16 vCPUs (AMD EPYC), summing to 2.1 min.", "r²SCAN single point with band energies (20 atoms, 288 k-points, bands at 75 k-points, spin-polarised): 1.7 min on 16 vCPUs (AMD EPYC).", "Together these used 2.5 vCPU-hours."]}}